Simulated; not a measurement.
{"formula": "InAsS4", "space_group": "I-4", "property": "Seebeck coefficient against doping and temperature", "of": {"carriers": "holes"}, "method": {"name": "Boltzmann equation at a constant relaxation time, on r²SCAN's bands with spin–orbit coupling and without rVV10", "program": "The DFT code and BoltzTraP2 26.3.1", "known_error": "In our only tests with gaps over 1 eV in r²SCAN, on three oxides and TiCoSb, whose gaps reach 2.2 eV, it fell short of all 14 measured coefficients, typically by a third."}, "notes": ["BoltzTraP2 interpolated the bands from 263 k-points that symmetry leaves distinct, and misses further points near the edges by about 2 meV.", "Each mass is that of one parabolic band with as many holes and the same conductivity or Seebeck coefficient.", "The values without an axis are for grains of all orientations side by side.", "While one sign of carrier conducts, the coefficient depends on how the relaxation time changes with energy, and not on its length. The second set of values has scattering in proportion to the density of states, which in doped crystals missed measurements by more, nearly always falling short, and sometimes had the wrong sign.", "Doping only moves the Fermi level in the static crystal's bands, which is crude at 10²¹ per cm³. Phonon drag and polarons are left out, and whether the crystal can be so doped or so heated isn't calculated.", "The remaining notes are on the crystal's structure and ground state.", "The gap in r²SCAN+rVV10 is typically 20 to 30% too narrow, by our tests."], "caution": "Some of these results are doubtful; see the notes after them.", "values": {"net_doping_per_cm3": [1e+18, 1e+19, 1e+20, 1e+21], "seebeck_coefficient_microvolt_per_K": {"300 K": [584, 387, 210, 117], "600 K": [743, 545, 352, 184], "900 K": [807, 609, 412, 223]}, "seebeck_coefficient_with_scattering_by_density_of_states_microvolt_per_K": {"300 K": [496, 300, 118, -10], "600 K": [624, 426, 232, 68], "900 K": [705, 507, 311, 132]}, "seebeck_coefficient_by_axis_microvolt_per_K": {"a": {"300 K": [588, 392, 216, 128], "600 K": [754, 556, 363, 194], "900 K": [818, 619, 422, 232]}, "c": {"300 K": [578, 382, 203, 102], "600 K": [726, 528, 334, 166], "900 K": [790, 591, 394, 206]}}, "conductivity_over_relaxation_time_1e18_per_ohm_m_s": {"300 K": [0.023, 0.23, 2.1, 14], "600 K": [0.014, 0.14, 1.3, 11], "900 K": [0.0096, 0.096, 0.95, 8.6]}, "conductivity_over_relaxation_time_by_axis_1e18_per_ohm_m_s": {"a": {"300 K": [0.019, 0.19, 1.8, 13], "600 K": [0.012, 0.12, 1.2, 10], "900 K": [0.0091, 0.091, 0.9, 8.3]}, "c": {"300 K": [0.031, 0.3, 2.8, 17], "600 K": [0.016, 0.16, 1.6, 12], "900 K": [0.011, 0.11, 1.0, 9.1]}}, "fermi_level_below_the_valence_band_top_eV": {"300 K": [-0.11, -0.05, 0.02, 0.12], "600 K": [-0.3, -0.18, -0.06, 0.07], "900 K": [-0.53, -0.36, -0.18, 0.01]}, "conductivity_mass_in_electron_masses": {"300 K": [1.2, 1.2, 1.3, 2.0], "600 K": [2.1, 2.1, 2.1, 2.6], "900 K": [2.9, 2.9, 3.0, 3.3]}, "seebeck_mass_in_electron_masses": {"300 K": [2.0, 2.0, 2.3, 4.4], "600 K": [3.4, 3.5, 3.6, 4.2], "900 K": [3.8, 3.8, 3.8, 3.9]}, "highest_power_factor_over_relaxation_time_1e10_W_per_m_K2_s": {"300 K": 20, "600 K": 37, "900 K": 43}, "doping_at_that_power_factor_per_cm3": {"300 K": 1e+21, "600 K": 1e+21, "900 K": 1e+21}, "seebeck_coefficient_at_that_power_factor_microvolt_per_K": {"300 K": 117, "600 K": 184, "900 K": 223}, "gap_of_these_bands_eV": 2.16}, "structure": {"cell": {"a": 5.703, "c": 9.33}, "sites": [["In", "2a", 0, 0, 0], ["As", "2c", 0, 0.5, 0.25], ["S", "8g", 0.2063, 0.2518, 0.3744]], "relaxed_in": "r²SCAN+rVV10", "starting_structure": "a calculated one from the Alexandria database"}, "ground_state": {"method": "r²SCAN+rVV10", "program": "dft", "energy_above_hull_meV_per_atom": 84, "magnetic_order": "none"}, "notes_on_the_results": {"notes": ["The bands have a gap of 2.16 eV, against a gap of 2.16 eV without spin–orbit coupling.", "Within 0.3 eV of their top, the valence bands have maxima at the zone-boundary point k = (0.5, 0.5, 0) (2 valleys) and at Γ (one valley, 0.08 eV lower). Here k is in the reciprocal axes of the conventional cell. Valleys with a barrier of under 15 meV between them count as one.", "The highest power factor is sought among the dopings of 10¹⁷ to 10²¹ per cm³ that give the coefficient the carriers' own sign, and leave the Fermi level within 0.5 eV of the gap. At 300, 600 and 900 K it is still rising at one of those limits."]}, "run_times": {"this_property": ["r²SCAN single point, 2 runs (6 atoms): 6 s (4×4×4 k-mesh) and 8 s (245 k-points) on 4 vCPUs.", "r²SCAN single point with band energies, 2 runs (6 atoms, 4×4×4 k-mesh): 6 s (bands at 18 k-points) and 12 s (bands at 81 k-points) on 4 vCPUs (Intel Xeon 6975P-C).", "r²SCAN+SOC single point with band energies, 3 runs (6 atoms, 4×4×4 k-mesh): from 7 s (bands at 31 k-points) to 23 s (bands at 233 k-points) on 16 vCPUs (AMD EPYC), summing to 38 s.", "BoltzTraP2, band interpolation and Boltzmann transport (6 atoms, 14 bands, 263 irreducible k-points): 7 s on 4 vCPUs (AMD EPYC).", "BoltzTraP2, band interpolation and search for valleys (6 atoms, 14 bands, 263 irreducible k-points): 4 s on 4 vCPUs (AMD EPYC).", "Together these used 13 vCPU-minutes."]}}